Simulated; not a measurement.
{"formula": "Gd(NO3)(OH)2", "space_group": "P2_1", "property": "surface energy and band edges", "of": {"face": "(1 0 0)", "termination": "2 O, with H at 0.26 Å beneath it as cut"}, "method": {"name": "r²SCAN+rVV10 on a slab, with HSE06 for the band edges that are marked so", "program": "dft", "known_error": "Magnets with a gap are untested, and on ten faces of other crystals ionisation energies were on average 0.8 eV too low in r²SCAN and 0.4 eV off in HSE06, and up to 1.7 and 1.1 too low."}, "notes": ["The slab was started in the crystal's magnetic order, and no other was tried at the face.", "Layers, chains or molecules can stay where the learned potential left them, with forces under the limit, so the outer atoms' moves are unsure.", "The moments are sizes, for each element's outermost atoms, however deep those lie. Each is within a sphere whose radius is about 0.4 of its atom's shortest bond, so a change in that bond at the face changes the value by that alone.", "The cut breaks 7.0 Gd–O (2.40 Å) bonds per nm², for the two new faces together.", "The slab's atoms weren't shaken in DFT, so any distortion that orders the orbitals at the face may have been missed. In our tests with a U on six faces whose ions have a choice of orbitals, shaking lowered two surface energies, by 12 and 23%.", "The slab is bare and stoichiometric. A learned potential (PET-OMat, with Tb for Gd) chose its cut and starting positions, from which r²SCAN+rVV10 relaxed it, with its middle held. A reconstruction may have been missed.", "The remaining notes are on the crystal's structure and ground state.", "The gap in r²SCAN+rVV10 is typically 20 to 30% too narrow, by our tests.", "r²SCAN+rVV10 can choose the wrong magnetic order, or give one to a crystal that really has none."], "values": {"surface_energy_J_per_m2": 0.5, "ionisation_energy_eV": 7.65, "electron_affinity_eV": 3.53, "ionisation_energy_hse06_eV": 8.56, "electron_affinity_hse06_eV": 2.99, "gap_at_face_eV": 4.11, "tensile_surface_stress_averaged_over_directions_N_per_m": 1.0, "outer_atoms_move_out_from_slab_middle_A": {"O": 0.1}, "moment_within_spheres_of_topmost_atoms_μB": {"Gd": 6.87}, "their_moment_within_spheres_in_the_crystal_μB": {"Gd": 6.89}}, "structure": {"cell": {"a": 6.245, "b": 3.71, "c": 7.663, "beta": 97}, "sites": [["Gd", "2a", 0.2362, 0, 0.4059], ["N", "2a", 0.28, 0.3772, 0.0686], ["H", "2a", 0.0999, 0.9968, 0.7613], ["H", "2a", 0.3337, 0.4795, 0.6909], ["O", "2a", 0.0229, 0.0049, 0.6437], ["O", "2a", 0.1546, 0.115, 0.0773], ["O", "2a", 0.3138, 0.5116, 0.9296], ["O", "2a", 0.3742, 0.4974, 0.2146], ["O", "2a", 0.3766, 0.4942, 0.574]], "relaxed_in": "r²SCAN+rVV10", "starting_structure": "a measured one from the Crystallography Open Database", "slab": {"atoms": 108, "thickness_A": 18.6, "surface_cell": {"a": 7.42, "b": 7.66, "gamma": 90.0}}}, "ground_state": {"method": "r²SCAN+rVV10", "program": "dft", "energy_above_hull_meV_per_atom": 0, "magnetic_order": "antiferromagnetic"}, "run_times": {"this_property": ["The learned potential PET-OMat, first guess at the structure, which DFT may not use (36 atoms): 14 s on 4 vCPUs (AMD EPYC).", "The learned potential PET-OMat, screening and relaxations of candidate slabs, 5 runs: from 11 s (at most 96 atoms) to 14 min (at most 200 atoms, 10 faces) on 16 vCPUs (AMD EPYC), summing to 28 min.", "r²SCAN+rVV10 relaxation in a fixed cell, 8 runs (spin-polarised, cell with vacuum): from 84 s (72 atoms, 9 k-points, 7 steps) to 10 min (108 atoms, 6 k-points, 20 steps) on 16 vCPUs, summing to 31 min.", "r²SCAN+rVV10 single point, 14 runs (spin-polarised): from 20 s (36 atoms, 45 k-points) to 3.0 min (144 atoms, 9 k-points, cell with vacuum) on 16 vCPUs (AMD EPYC), summing to 19 min.", "r²SCAN+rVV10 single point (36 atoms, 48 k-points, spin-polarised): 30 s on 16 vCPUs (AMD EPYC).", "r²SCAN+rVV10 single point with band energies, 6 runs (spin-polarised): from 13 s (36 atoms, 16 k-points, bands at 1 k-point) to 6.2 min (144 atoms, 9 k-points, bands at 17 k-points, cell with vacuum) on 16 vCPUs (AMD EPYC), summing to 18 min.", "HSE06 single point with band energies (36 atoms, 16 k-points, bands at 6 k-points, spin-polarised): 2.0 min on 16 vCPUs (AMD EPYC).", "HSE06 single point, 4 runs (4 k-points, spin-polarised, cell with vacuum): from 95 s (72 atoms) to 4.7 min (108 atoms) on 16 vCPUs (AMD EPYC), summing to 12 min.", "Together these used 30 vCPU-hours.", "These runs were for 4 cuts of its faces together."]}}